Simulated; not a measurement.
{"formula": "LaP3O9", "space_group": "Cc", "property": "elastic stiffness", "method": {"name": "r²SCAN, from the stresses under small strains with the atoms relaxed, at 0 K", "program": "dft", "known_error": "In our tests of r²SCAN on semiconductors and insulators without moments, the bulk modulus was typically 6% from the measured one (167 crystals), and the shear modulus 4%, mostly too high (57)."}, "notes": ["The remaining notes are on the crystal's structure and ground state.", "The gap in r²SCAN is typically 20 to 30% too narrow, by our tests."], "caution": "Some of these results are doubtful; see the notes after them.", "values": {"bulk_modulus_GPa": null, "shear_modulus_GPa": null, "young_modulus_GPa": null, "poisson_ratio": null, "elastically_stable": null, "elastic_constants_GPa": null, "density_g_per_cm3": 2.97}, "measured": ["Measured on La(PO3)3 (amorphous): density 3.26 g/cm³ (melt-quenched glass)."], "structure": {"cell": {"a": 14.829, "b": 6.913, "c": 10.387, "beta": 127.85}, "sites": [["La", "4a", 0, 0.2304, 0], ["P", "4a", 0.1585, 0.4086, 0.8389], ["P", "4a", 0.2568, 0.0953, 0.7739], ["P", "4a", 0.339, 0.3943, 0.6543], ["O", "4a", 0.0865, 0.3095, 0.8738], ["O", "4a", 0.1014, 0.4971, 0.6753], ["O", "4a", 0.1375, 0.0297, 0.645], ["O", "4a", 0.2302, 0.4242, 0.4688], ["O", "4a", 0.258, 0.2649, 0.8799], ["O", "4a", 0.3055, 0.1943, 0.6891], ["O", "4a", 0.3426, 0.0503, 0.3896], ["O", "4a", 0.3483, 0.4498, 0.2611], ["O", "4a", 0.4408, 0.3606, 0.6605]], "relaxed_in": "r²SCAN", "starting_structure": "a guess, made by putting other elements into another crystal's structure, and relaxing or resizing it with learned potentials"}, "ground_state": {"method": "r²SCAN", "program": "dft", "energy_above_hull_meV_per_atom": 28, "magnetic_order": "none"}, "notes_on_the_results": {"notes": ["A strain of about 1% moves atoms by up to 0.48 Å, too far for the stresses to be taken as linear in it, so there are no reliable elastic constants. The crystal is very soft along that motion, or unstable. Atoms of the site O6, counting that element's sites in the structure's order, move furthest, one of them roughly along [101], under the strain ε₂ = +1%, ε₄ = −1.5% (x along a and y in the plane of a and b).", "A linear fit to the stresses all the same gives, in GPa, C₁₁ = 79.7, C₁₂ = 6.0, C₁₃ = 12.0, C₂₂ = 8.8, C₂₃ = 10.3, C₃₃ = 34.7, C₄₄ = 9.8, C₅₅ = 17.5, C₆₆ = 20.8, C₁₅ = −17.0, C₂₅ = 3.1, C₃₅ = −0.6, C₄₆ = 17.8 (atoms relaxed under strains of about 1%, x along a and y in the plane of a and b). By those the crystal would be mechanically unstable, but such a fit can't show that it is. These numbers may be far off, and don't count as results.", "The remaining notes are on the crystal's structure and ground state.", "The crystal lies 28 meV per atom above another structure of this formula, a measured one (COD 1530369) in space group C222_1."]}, "run_times": {"this_property": ["r²SCAN relaxation in a fixed cell for the elastic constants, 8 runs (26 atoms, 45 k-points): from 33 s (8 steps) to 2.4 min (21 steps) on 16 vCPUs (AMD EPYC), summing to 7.6 min."]}}